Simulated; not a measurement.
{"material": "amorphous SiO₂/largely crystalline HfO₂ with an oxide layer of 50% Mg and 50% Ti", "family": "dipole layers between amorphous silica and largely crystalline hafnia", "design": {"dopant": "Mg", "codopant": "Ti", "share": 50}, "added_cations_1e14_per_cm2": {"Mg": 3.63, "Ti": 3.63}, "method": "Learned potentials made this structure. NEP89 quenched the two films, and PET-MAD relaxed them, and then, with every mass set to 25 u, melted the middle of the stack at 5000 K, held it at 3200 K for 4.5 ps, cooled it to 1400 K in 9 ps and then to 100 K, and relaxed it. r²SCAN at 500 eV (PAW, Γ point, dipole correction) then relaxed it for up to 12 steps, towards 0.12 eV/Å. Atoms tagged 0 stayed where the potentials put them, and those tagged 2 moved as one body. The undoped stacks' and crystalline oxides' values were calculated beforehand in the DFT code, with the same PAW files. A threshold shift is the vacuum step of a blank, which is the same stack with a layer of HfO₂, less this stack's.", "check_against_measurements": "This method missed its check: for six elements, differences between mean shifts were 0.32 V off, where 0.25 was allowed and predicting no change gives 0.44. That supports a large change's direction, and not its size. The other quantities are unchecked. Measured with Ti alone, in other stacks: about +0.25 V for 1 nm of its oxide (Maeng et al., Applied Physics Letters 96, 082905, 2010).", "limits": "There is no silicon channel, gate metal or fixed charge, and the layer was put at the interface by hand. The potentials have no explicit long-range electrostatics. PET-MAD's energies favour large dipoles more than r²SCAN's do, so it probably exaggerates differences between layers. The slab's free faces can set its gap. The melt's height is fixed by an assumed volume for each oxide, which the added thickness mostly repeats.", "note": "This is one small glass. Its step scatters from glass to glass by 0.6 to 1.2 V, depending on the layer, so only the mean of many is a prediction. A state's shares are as the DFT code divides it among the atoms, and another division would give other shares.", "zero_of_the_shifts": "The blank only adds HfO₂ to HfO₂, which should shift nothing, yet its vacuum step lies 0.26 ± 0.05 V from that of the stack with no layer, for an unknown cause. So the zero of these shifts is unsure by about that much, and those from the blank were mostly more negative than the measured ones. This layer's mean shift is negative from the blank and positive from the stack with no layer, so the calculation doesn't show which way it moves a threshold.", "threshold_shift_of_all_cells_V": {"mean": -0.203, "standard_error": 0.084, "cells": 128, "mean_from_the_stack_with_no_layer": 0.062}, "r2SCAN": {"vacuum_step_hafnia_less_silica_eV": -2.038, "slab_gap_eV": 2.845, "highest_filled_state_shares": {"O": 0.95, "Si": 0.03, "Hf": 0.0, "Ti": 0.0, "Mg": 0.02}, "lowest_empty_state_shares": {"O": 0.2, "Si": 0.0, "Hf": 0.04, "Ti": 0.75, "Mg": 0.0}, "threshold_shift_V": 0.468, "largest_force_left_eV_per_angstrom": 0.061, "dopants": {"Mg": {"effective_coordination_number": 4.7, "oxygen_bond_angstrom": 2.014, "share_of_its_oxygens_on_Si": 0.62, "share_of_its_oxygens_on_Hf": 0.56}, "Ti": {"effective_coordination_number": 4.44, "oxygen_bond_angstrom": 1.856, "share_of_its_oxygens_on_Si": 0.17, "share_of_its_oxygens_on_Hf": 0.72}}, "Si_O_Si_bridges": 42, "oxygens_on_one_Si": 12, "O_O_bonds": 0}, "structure_from_the_learned_potentials": {"cell_angstrom": [10.5, 10.5, 28.0], "elements": "O Si Si O O Si Si O O Si O O O O O O Si Si O O O O O Si O O O O O Si O O Si Si Si O O O O O Si O Si O O Si O Si O O O O O O Si Si Si O Si O Si O O O O O Si Si Si O O O O O O O Hf O O Hf Hf O Hf O Hf O O Hf O O O Hf O O Hf O Hf O O Hf O O O O Hf O O O Hf Hf O O O Hf O Hf O Hf O O O Hf O Hf O Hf O O O Hf O O Hf O O Hf O Hf O O O Hf O O O O Ti Ti O O O O O Mg Mg O O O Mg Ti Ti O Mg O", "tags": "01110110100100100000110011110000010110001101001101000110001101001101100012212112121121211212222111121122221221122221211121122112121112212211212211111111111111111111", "positions_angstrom": [[3.617, 1.126, 7.209], [9.885, 0.532, 12.055], [6.436, 0.433, 10.663], [7.43, 0.797, 9.465], [2.63, 7.328, 5.383], [6.884, 4.799, 10.643], [9.603, 2.138, 14.695], [6.095, 4.151, 5.62], [7.375, 6.067, 15.633], [1.507, 3.139, 6.006], [9.418, 0.23, 5.837], [2.038, 8.084, 9.98], [2.141, 4.634, 5.766], [0.182, 6.115, 5.829], [5.001, 0.926, 10.021], [10.441, 2.784, 5.673], [6.279, 2.517, 5.81], [1.749, 6.162, 6.159], [7.219, 9.412, 6.688], [8.988, 1.961, 7.76], [3.617, 0.342, 12.131], [8.085, 7.214, 13.259], [2.459, 2.173, 5.109], [8.832, 9.543, 6.789], [6.174, 3.408, 10.077], [4.348, 7.816, 11.064], [8.748, 7.427, 10.699], [2.287, 6.186, 12.008], [9.32, 8.074, 6.393], [2.61, 7.685, 8.478], [4.846, 8.746, 6.15], [6.202, 2.205, 7.409], [6.778, 5.261, 6.61], [9.046, 8.034, 12.194], [9.443, 6.507, 6.765], [9.758, 1.053, 10.454], [6.629, 1.414, 11.995], [1.699, 2.822, 7.6], [9.465, 6.393, 8.396], [7.808, 2.2, 5.358], [0.64, 6.004, 12.185], [6.103, 6.158, 10.276], [3.26, 8.761, 5.926], [0.225, 5.658, 10.654], [5.09, 1.649, 5.093], [9.194, 1.832, 6.135], [2.684, 1.726, 9.736], [2.734, 7.64, 11.398], [9.324, 9.931, 8.288], [8.392, 4.841, 10.15], [3.969, 6.852, 8.792], [2.619, 8.9, 7.404], [6.53, 4.688, 8.11], [9.01, 9.637, 12.174], [3.75, 1.436, 10.948], [3.077, 2.262, 8.236], [6.088, 8.315, 7.056], [6.265, 6.781, 6.565], [9.349, 6.123, 9.957], [9.281, 1.587, 13.192], [3.602, 1.123, 5.579], [4.118, 2.829, 11.739], [8.343, 5.433, 6.266], [1.749, 6.509, 7.766], [6.378, 9.446, 11.185], [1.184, 4.469, 17.296], [5.746, 3.326, 8.487], [8.97, 0.858, 9.034], [5.217, 7.351, 9.721], [5.972, 8.356, 8.688], [3.092, 10.142, 5.076], [4.138, 3.494, 8.337], [2.775, 9.321, 15.384], [0.257, 7.983, 20.901], [0.306, 9.734, 22.855], [0.876, 0.287, 12.448], [1.672, 9.733, 21.38], [5.097, 8.501, 14.019], [9.521, 2.45, 18.359], [6.921, 2.726, 21.399], [5.508, 8.141, 18.591], [5.509, 0.981, 20.91], [8.041, 9.884, 16.82], [4.221, 2.475, 18.549], [9.512, 4.477, 22.491], [1.85, 0.986, 17.359], [8.364, 9.73, 22.921], [10.339, 4.404, 18.814], [6.081, 3.859, 16.864], [8.032, 4.476, 21.112], [1.44, 9.691, 19.259], [6.921, 6.227, 21.399], [3.107, 9.731, 22.915], [8.366, 6.23, 22.921], [1.672, 2.732, 21.378], [1.198, 7.972, 17.348], [10.343, 8.146, 18.767], [4.783, 6.061, 14.862], [8.856, 8.043, 17.306], [6.924, 9.728, 21.394], [9.511, 10.087, 18.389], [6.703, 9.704, 19.275], [5.551, 2.726, 22.871], [5.505, 4.476, 20.912], [1.67, 6.233, 21.38], [2.787, 7.983, 21.096], [6.785, 1.018, 17.222], [8.035, 7.978, 21.107], [9.511, 7.979, 22.49], [5.464, 4.364, 18.75], [4.272, 9.99, 18.387], [5.506, 7.972, 20.912], [8.365, 2.726, 22.924], [9.513, 0.98, 22.49], [5.551, 6.224, 22.871], [7.949, 2.744, 16.949], [0.255, 4.481, 20.899], [5.582, 0.983, 18.824], [9.041, 1.147, 15.956], [3.693, 7.618, 17.727], [0.308, 2.732, 22.856], [2.602, 2.956, 17.455], [6.71, 2.758, 19.275], [4.254, 4.48, 22.493], [5.55, 9.728, 22.862], [6.775, 7.801, 14.794], [9.923, 5.81, 15.816], [2.789, 0.98, 21.094], [1.416, 2.814, 19.28], [4.254, 7.979, 22.493], [1.539, 6.19, 19.251], [6.236, 6.246, 19.051], [0.35, 1.008, 18.797], [2.785, 4.485, 21.097], [0.307, 6.23, 22.857], [3.356, 7.533, 14.576], [0.26, 0.986, 20.899], [4.255, 0.979, 22.491], [0.565, 2.673, 15.041], [6.327, 8.503, 16.826], [8.038, 0.979, 21.104], [2.579, 9.48, 17.408], [3.108, 2.731, 22.907], [3.108, 6.233, 22.912], [2.225, 6.25, 15.635], [3.342, 3.477, 15.682], [2.345, 6.252, 17.577], [4.934, 4.305, 15.417], [8.515, 3.38, 15.056], [0.131, 5.024, 13.329], [5.603, 3.184, 14.21], [2.715, 8.458, 12.812], [7.942, 9.344, 14.976], [0.95, 4.631, 15.173], [4.872, 9.336, 12.305], [0.083, 7.518, 12.509], [9.56, 6.29, 18.879], [6.813, 4.524, 12.235], [2.291, 10.32, 13.491], [8.679, 6.193, 16.944], [5.801, 2.941, 12.429], [8.489, 4.5, 17.786], [8.719, 5.293, 14.173], [3.686, 4.917, 17.954]]}, "structure_after_r2SCAN": {"cell_angstrom": [10.5, 10.5, 28.0], "elements": "O Si Si O O Si Si O O Si O O O O O O Si Si O O O O O Si O O O O O Si O O Si Si Si O O O O O Si O Si O O Si O Si O O O O O O Si Si Si O Si O Si O O O O O Si Si Si O O O O O O O Hf O O Hf Hf O Hf O Hf O O Hf O O O Hf O O Hf O Hf O O Hf O O O O Hf O O O Hf Hf O O O Hf O Hf O Hf O O O Hf O Hf O Hf O O O Hf O O Hf O O Hf O Hf O O O Hf O O O O Ti Ti O O O O O Mg Mg O O O Mg Ti Ti O Mg O", "tags": "01110110100100100000110011110000010110001101001101000110001101001101100012212112121121211212222111121122221221122221211121122112121112212211212211111111111111111111", "positions_angstrom": [[3.617, 1.126, 7.209], [9.906, 0.661, 11.985], [6.438, 0.401, 10.625], [7.404, 0.721, 9.402], [2.63, 7.328, 5.383], [6.923, 4.83, 10.646], [9.508, 2.231, 14.711], [6.095, 4.151, 5.62], [7.062, 6.271, 15.318], [1.507, 3.139, 6.006], [9.418, 0.23, 5.837], [2.049, 8.087, 9.979], [2.141, 4.634, 5.766], [0.182, 6.115, 5.829], [5.017, 0.927, 9.978], [10.441, 2.784, 5.673], [6.279, 2.517, 5.81], [1.749, 6.162, 6.159], [7.219, 9.412, 6.688], [8.988, 1.961, 7.76], [3.63, 0.343, 12.056], [8.103, 7.364, 13.081], [2.459, 2.173, 5.109], [8.832, 9.543, 6.789], [6.2, 3.441, 10.09], [4.348, 7.766, 11.058], [8.798, 7.476, 10.596], [2.28, 6.124, 11.949], [9.32, 8.074, 6.393], [2.61, 7.685, 8.478], [4.846, 8.746, 6.15], [6.202, 2.205, 7.409], [6.778, 5.261, 6.61], [9.134, 8.113, 12.052], [9.443, 6.507, 6.765], [9.68, 1.2, 10.42], [6.695, 1.413, 11.921], [1.699, 2.822, 7.6], [9.465, 6.393, 8.396], [7.808, 2.2, 5.358], [0.637, 5.989, 12.062], [6.133, 6.172, 10.278], [3.26, 8.761, 5.926], [0.293, 5.684, 10.516], [5.09, 1.649, 5.093], [9.194, 1.832, 6.135], [2.673, 1.71, 9.713], [2.732, 7.586, 11.384], [9.324, 9.931, 8.288], [8.434, 4.85, 10.179], [3.969, 6.852, 8.792], [2.619, 8.9, 7.404], [6.53, 4.688, 8.11], [9.123, 9.711, 12.065], [3.755, 1.436, 10.893], [3.077, 2.262, 8.236], [6.088, 8.315, 7.056], [6.265, 6.781, 6.565], [9.378, 6.127, 9.925], [9.313, 1.606, 13.228], [3.602, 1.123, 5.579], [4.146, 2.832, 11.658], [8.343, 5.433, 6.266], [1.749, 6.509, 7.766], [6.369, 9.433, 11.203], [0.844, 4.728, 16.995], [5.746, 3.326, 8.487], [8.946, 0.863, 9.006], [5.219, 7.343, 9.711], [5.972, 8.356, 8.688], [3.092, 10.142, 5.076], [4.138, 3.494, 8.337], [2.617, 9.624, 15.116], [-0.089, 8.182, 20.514], [-0.04, 9.933, 22.469], [0.931, 0.531, 12.264], [1.326, 9.932, 20.994], [5.036, 8.581, 13.956], [9.075, 2.665, 18.272], [6.574, 2.925, 21.012], [5.187, 8.316, 18.196], [5.163, 1.18, 20.524], [7.752, 10.069, 16.69], [3.82, 2.597, 18.033], [9.166, 4.676, 22.104], [1.471, 1.11, 17.004], [8.018, 9.929, 22.534], [9.972, 4.572, 18.486], [5.79, 4.08, 16.565], [7.686, 4.675, 20.726], [1.104, 9.892, 18.899], [6.574, 6.426, 21.012], [2.761, 9.93, 22.528], [8.02, 6.429, 22.534], [1.325, 2.931, 20.991], [0.96, 8.168, 16.968], [10.095, 8.274, 18.409], [4.452, 5.99, 14.426], [8.698, 8.219, 16.863], [6.578, 9.927, 21.008], [9.13, 10.169, 18.289], [6.38, 9.891, 18.873], [5.204, 2.925, 22.485], [5.159, 4.674, 20.526], [1.324, 6.432, 20.994], [2.44, 8.182, 20.71], [6.426, 1.196, 16.87], [7.689, 8.177, 20.721], [9.164, 8.178, 22.104], [5.062, 4.558, 18.381], [3.927, 10.071, 18.134], [5.16, 8.171, 20.525], [8.019, 2.925, 22.538], [9.166, 1.178, 22.103], [5.205, 6.423, 22.485], [7.602, 2.914, 16.759], [-0.091, 4.68, 20.513], [5.176, 1.176, 18.438], [8.978, 1.306, 16.033], [3.513, 7.774, 16.947], [-0.038, 2.931, 22.47], [2.132, 3.074, 16.961], [6.322, 2.934, 18.891], [3.907, 4.679, 22.106], [5.204, 9.927, 22.475], [6.826, 8.099, 14.505], [9.603, 5.958, 15.435], [2.443, 1.179, 20.708], [1.054, 2.972, 18.875], [3.908, 8.178, 22.106], [1.238, 6.515, 18.894], [5.866, 6.421, 18.691], [-0.064, 1.172, 18.402], [2.439, 4.684, 20.71], [-0.04, 6.429, 22.471], [3.32, 7.671, 14.639], [-0.086, 1.185, 20.512], [3.909, 1.178, 22.105], [0.434, 2.85, 15.158], [6.159, 8.659, 16.544], [7.691, 1.178, 20.718], [2.27, 9.698, 17.06], [2.762, 2.93, 22.521], [2.762, 6.432, 22.526], [1.922, 6.373, 15.294], [3.071, 3.581, 15.314], [2.012, 6.406, 17.186], [4.685, 4.332, 15.05], [8.352, 3.429, 14.894], [-0.067, 4.992, 13.08], [5.537, 3.077, 14.076], [2.694, 8.447, 12.762], [7.799, 9.734, 14.784], [0.655, 4.841, 14.9], [4.791, 9.321, 12.224], [0.132, 7.526, 12.398], [9.228, 6.471, 18.547], [6.899, 4.554, 12.253], [2.239, 10.336, 13.307], [8.393, 6.369, 16.582], [5.834, 2.924, 12.316], [8.175, 4.697, 17.447], [8.396, 5.298, 13.816], [3.318, 5.117, 17.627]]}, "run_times": ["melt and quench of 2 cells with the learned potential PET-MAD, 64 runs (164 atoms): 3,174 to 5,339 s each on 4 vCPUs (AMD EPYC, Intel Xeon).", "r²SCAN relaxation, 128 runs (164 atoms): 105 to 850 s each on 16 vCPUs (AMD EPYC, Intel Xeon).", "HSE06 single point, 4 runs (164 atoms): 424 to 1,184 s each on 16 vCPUs (AMD EPYC, Intel Xeon)."]}